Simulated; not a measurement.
{"formula": "KBOF2", "space_group": "P2_1/c", "property": "point defect", "of": {"defect": "F vacancy", "site": ["F", "4e", 0.4902, 0.6547, 0.0692]}, "method": {"name": "r²SCAN supercell at one k-point, searched from several starting structures in PBEsol, corrected for its size, and set against HSE06's band edges", "program": "VASP 6.6.1, with our DFT code for the band edges and the permittivity, and pydefect 0.10.1 for the correction", "known_error": "Seven anion vacancies' levels were 0.6 eV from measured ones on average; formation energies were 0.5 eV off for Schottky and Frenkel pairs, nearly all in halides, and a like calculation of neutral oxygen vacancies was 0.8 eV off."}, "notes": ["The remaining notes are on the crystal's structure and ground state.", "The gap in r²SCAN is typically 20 to 30% too narrow, by our tests."], "caution": "Some of these results are doubtful; see the notes after them.", "structure": {"cell": {"a": 9.732, "b": 6.919, "c": 15.077, "beta": 128.7}, "sites": [["K", "4e", 0.1039, 0.0928, 0.431], ["K", "4e", 0.2852, 0.5664, 0.5823], ["K", "4e", 0.347, 0.7163, 0.8527], ["B", "4e", 0.0844, 0.1476, 0.1762], ["B", "4e", 0.2859, 0.1079, 0.6913], ["B", "4e", 0.346, 0.2332, 0.8654], ["O", "4e", 0.1414, 0.2386, 0.6256], ["O", "4e", 0.1999, 0.1392, 0.2967], ["O", "4e", 0.3576, 0.0828, 0.8062], ["F", "4e", 0.051, 0.549, 0.6313], ["F", "4e", 0.0896, 0.7152, 0.3665], ["F", "4e", 0.2292, 0.5818, 0.1357], ["F", "4e", 0.3431, 0.1514, 0.9531], ["F", "4e", 0.421, 0.1662, 0.6827], ["F", "4e", 0.4902, 0.6547, 0.0692]], "relaxed_in": "r²SCAN", "starting_structure": "a measured one from the Crystallography Open Database"}, "values": {"host_band_gap_eV": 8.11, "stable_charges": [1, 0, -1], "further_charges_may_be_stable": true, "transition_levels": [{"charges": "+1/0", "above_valence_band_eV": 5.88, "below_conduction_band_eV": 2.23}, {"charges": "0/-1", "above_valence_band_eV": 7.07, "below_conduction_band_eV": 1.04}], "formation_energy_with_fermi_level_at_valence_band_top_eV": {"+1": -3.94, "0": 1.94, "-1": 9.01}, "formation_energy_with_fermi_level_in_mid_gap_eV": 0.12, "growth_for_these_energies": {"favours_the_defect": "most", "chemical_potentials_from_elements_at_0_K_eV": {"F": -4.62}, "in_equilibrium_with": ["solid KF from the Materials Project", "solid K₂B₄O₇ from the Materials Project", "solid B₆O from the Materials Project"]}, "opposite_growth": {"chemical_potentials_from_elements_at_0_K_eV": {"F": -2.83}, "in_equilibrium_with": ["O₂ gas at 1000 K and 1 bar", "solid KBF₄ from the Materials Project"], "adds_to_formation_energy_eV": 1.79}, "unpaired_electrons": {"+1": 0, "0": 1, "-1": 0}, "capture_of_a_carrier": {"charge_before": 0, "captures": "hole", "zero_phonon_line_eV": 5.88, "relaxation_energy_eV": 2.77, "mean_phonon_energy_meV": 93, "huang_rhys_factor": 29.6, "classical_barrier_to_nonradiative_capture_eV": 0.88, "emission_peak_if_radiative_eV": 3.11, "emission_width_at_300_K_eV": 1.23}}, "ground_state": {"method": "r²SCAN", "program": "our DFT code", "energy_above_hull_meV_per_atom": 0, "magnetic_order": "none"}, "notes_on_the_results": {"notes": ["Charges from +1 to −1 were calculated, in a supercell of 120 atoms whose images lie 11.9 Å apart. There, at one mean-value k-point, away from Γ, VASP relaxed seven defect structures with PBEsol, and then, with r²SCAN, the best at each charge that the defect held. A relaxation stops, often at its first step in the second functional, once it is predicted to gain under 4 meV more in the first or 8 meV in the second, and that gain is counted. One that runs out of steps may have up to 50 meV left. The size correction (after Kumagai and Oba) uses a static permittivity of 4.8 to 5.6 by axis. Of three sites it is on the one that is lowest at a charge of +1, by 0.24 and 0.25 eV in PBEsol. Its other charges were started only there, and on another site its levels may differ. Of the six sites that F has, only three were calculated.", "Aligned by the mean electrostatic potential, HSE06's valence-band top lies 0.93 eV below r²SCAN's, and its conduction-band bottom 0.23 eV above r²SCAN's, whose gap is 6.96 eV with the supercell's settings. Unless it is said below, a deep level stays put while those edges move, so its depth changes by that edge's shift.", "At a charge of +1, its nearest B (at first 1.47 Å away) moves about 0.45 Å outwards. At a charge of 0, with one unpaired electron and 55% of the atoms' spin on one B, its nearest B (at first 1.47 Å away) moves about 0.05 Å outwards. At a charge of −1, its nearest B (at first 1.47 Å away) moves about 0.15 Å inwards.", "At a charge of 0 the defect can capture a hole from the valence-band top, which frees 5.88 eV. The atoms then move, by 4.1 amu^½ Å in mass-weighted distance, and give 2.77 eV to phonons, so the emission peaks at 3.11 eV. Of that relaxation, 0.51 eV is the correction for the cell's size, mostly for the ions' polarisation beyond it. The motion and its forces are only those within the cell. By the forces that set off that motion, the phonons' mean energy is 93 meV, and so the Huang–Rhys factor is 30. That makes the band 1.20 eV wide at half its height in the cold, and 1.23 eV at 300 K. The two states' parabolas cross 0.88 eV up, which is the classical barrier to capture without light. Any error in HSE06's gap passes into these energies. Stiff modes rule the phonons' mean energy, so the Huang–Rhys factor is a lower bound. The hole is taken from its band's edge, though by this method it first traps itself in this crystal, by 1.57 eV, which would lower the zero-phonon line by as much. In our tests in GaN, this method's emission peaks were 0.15 to 0.9 eV too low.", "With the Fermi level at the conduction-band bottom, O on F's site and a distant vacancy of O together cost 1.0 eV less, so there this vacancy may turn into such a pair.", "F₂ and O₂ are taken as no richer than at 1000 K and 1 bar, and all else is at 0 K. With the Fermi level less than 3.94 eV above the valence-band top its energy is below zero, so it would form until it had pushed the Fermi level back.", "HSE06 often makes so wide a gap too narrow, by a few tenths of an eV or, in the widest, by over 2 eV, so levels may lie further from one edge or both than is given, and one just inside the true gap may be missed. The edges' error also passes into the formation energies of charged states, and of those with a shallow or localised carrier."]}, "run_times": {"this_property": ["Our DFT code, r²SCAN single point (60 atoms, 12 k-points): 32 s on 4 vCPUs (Intel Xeon Platinum 8375C).", "Our DFT code, HSE06 single point (60 atoms, 8 k-points): 3.5 min on 32 vCPUs (Intel Xeon).", "Our DFT code, r²SCAN single point with band energies (60 atoms, 45 k-points, bands at 4 k-points): 18 s on 16 vCPUs (Intel Xeon).", "Our DFT code, r²SCAN DFPT Γ-point phonons, permittivity and Born charges with their ground state (60 atoms, 12 k-points, further k-points of its own for the field's response): 9 s on one H100 GPU.", "pydefect, finite-size charge corrections, 8 runs: 2 to 3 s each on 4 vCPUs, summing to 18 s.", "Its runs, timed or not, include those on the perfect crystal, and any on an element, but not those behind its hull of competing phases."]}}